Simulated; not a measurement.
{"formula": "ZrW2O8", "space_group": "P-3m1", "property": "large polarons", "method": {"name": "r²SCAN+rVV10, by Fröhlich's model and Feynman's solution of it, from the band masses, the Born charges and the vibrations at Γ, with the response to a field in r²SCAN", "program": "dft", "known_error": "In our tests on six simple semiconductors and halides, the electrons' coupling lay within 20% of the value that follows from measurements in five (listed by Devreese, arXiv:cond-mat/0004497) and was half of it in CuCl (whose measured phonon we took from memory), and holes, edges of d or f bands and compounds of Pb, Bi or Po weren't tested."}, "notes": ["Spin–orbit coupling is left out. Where an edge is made of the levels of W, other than s levels, it can change that carrier's mass severalfold, and the other values change with the mass.", "Masses are in electron masses, at the polar phonons' energy from each band edge, and α is the Fröhlich coupling. The model leaves out short-range forces, which can trap a carrier whatever its α.", "Here k is in the reciprocal vectors of the cell that is given.", "The remaining notes are on the crystal's structure and ground state.", "In a wide-gap oxide of Ti, V, Nb, Ta, Mo or W, the gap in r²SCAN+rVV10 is typically 0 to 15% below the measured edge of absorption, by our tests."], "caution": "The crystal's structure or ground state is in some doubt; see the notes after the results.", "structure": {"cell": {"a": 5.955, "c": 5.417}, "sites": [["Zr", "1a", 0, 0, 0], ["W", "2d", "1/3", "2/3", 0.3132], ["O", "2d", "1/3", "2/3", 0.631], ["O", "6i", 0.1675, 0.8325, 0.2133]], "relaxed_in": "r²SCAN+rVV10", "starting_structure": "a calculated one from the Alexandria database"}, "values": {"electron_frohlich_coupling": 2.33, "electron_polaron_binding_meV": 178, "electron_polaron_mass_m_e": 1.6, "hole_frohlich_coupling": 4.79, "hole_polaron_binding_meV": 381, "hole_polaron_mass_m_e": null, "mean_longitudinal_polar_phonon_meV": 74}, "ground_state": {"method": "r²SCAN+rVV10", "program": "dft", "energy_above_hull_meV_per_atom": 82, "magnetic_order": "none"}, "notes_on_the_results": {"notes": ["ε∞ is 3.72 and ε₀ is 10.3, and 1/ε∞ − 1/ε₀, as a mean over directions, is 0.168. The longitudinal polar modes that screen most lie between 35 and 123 meV. One mean stands for them only roughly.", "Electrons, at Γ: the conductivity mass is 0.92, and α uses ⟨√m⟩² = 1.0, over 2 bands. Summed over the polar modes, α is 2.33, and with a mean phonon of 74 meV the length √(ħ/2mω) is 7.2 Å. The polaron is bound by 178 meV, and its mass is 1.6. With the band's anisotropy, the coupling adds to the polaron's mass, to first order, as α = 2.82 would in a round band. The bands' mixing, which is left out, would make the polaron heavier. By direction and band, the masses run from about 0.48 to 4.6 or more, so one mass stands for them only roughly.", "Holes, at a point near k = (0, 0.29, 0.14): the conductivity mass is 4.3, and α uses ⟨√m⟩² = 4.1. Summed over the polar modes, α is 4.79, and with a mean phonon of 74 meV the length √(ħ/2mω) is 3.5 Å. The polaron is bound by 381 meV, and its mass is 20. With the band's anisotropy, the coupling adds to the polaron's mass, to first order, as α = 5.82 would in a round band. By direction and band, the masses run from about 1.7 to 12 or more, so one mass stands for them only roughly. The polaron's mass counts as no value, since at so strong a coupling it rises steeply with any error in α, and the carrier may trap itself.", "Each band within 0.12 eV of an edge is calculated out to 0.4 Å⁻¹ from it, and interpolated smoothly between the calculated directions. The conductivity mass is from the carriers' mean squared speed in those bands, by Boltzmann's weights. Their kT is set to two fifths of the phonons' energy, so that a parabolic band's current would be carried at that energy.", "For the coupling and the range of masses, a band is taken as a parabola in each direction, which understates α and the polaron's mass where it flattens further out. Where it doesn't reach the phonons' energy, the parabola is fitted where it comes nearest to that, and is rough. In the coupling, a split-off band counts by its Boltzmann factor at 300 K, or is left out if it's over 0.04 eV away and flat in some direction. A polaron's mass is the conductivity mass times the factor that Feynman's whole solution gives for the ellipsoid that best fits its band.", "The remaining notes are on the crystal's structure and ground state.", "The crystal's relaxation moved far from the starting structure.", "Another structure of this formula, one built by analogy with a form of ZrMo₂O₈, in space group C2/m, lies 20 meV per atom below the crystal."]}, "run_times": {"this_property": ["r²SCAN+rVV10 finite-difference Γ-point phonons with their ground state (11 atoms, 80 k-points): 27 s on 16 vCPUs (AMD EPYC).", "r²SCAN DFPT permittivity and Born charges with their ground state (11 atoms, 80 k-points, further k-points of its own for the field's response): 9 s on 16 vCPUs (AMD EPYC).", "r²SCAN+rVV10 single point with band energies (11 atoms, 80 k-points, bands at 56 k-points): 11 s on 4 vCPUs (AMD EPYC).", "r²SCAN+rVV10 single point with band energies (11 atoms, 80 k-points, bands at 197 k-points): 7 s on 16 vCPUs (AMD EPYC).", "Together these used 12 vCPU-minutes."]}}